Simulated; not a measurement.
{"subject": "Segregation of N to the coincidence interface of Cu(111) with Ti-terminated TiN(111)", "series": ["Guests at the coincidence interface of Cu(111) with Ti-terminated TiN(111), in which the guest changes", "N at the interfaces of Cu (fcc), in which the other material or the faces that meet changes"], "method": "Plane-wave PAW r²SCAN, at a cutoff of 510 eV, with no spin–orbit coupling, zero-point energy or entropy. The periodic cell has 147 sites and one guest for every 0.66 nm² of the interface, 8.8 Å from its images. Its size is fixed, and its second interface, whose atoms are held, is 14.7 Å away across the Cu. The learned potential PET-MAD proposed forms at the interface from 47 starts. r²SCAN relaxed 5 of those forms, mostly the likeliest to be lowest. The perfect crystal, in a cell of 108 sites, was searched likewise. The starts had the guest both on sites and in holes, and an atom that it replaces goes to the perfect crystal. A guest beside a vacancy wasn't tried, and a large one may lie lower there. Nor was it tried on the sites of the TiN or inside that, where it may lie lower. Relaxations ran to 0.015 eV/Å, looser than the program's default, on 6 k-points with a Gaussian smearing of 0.25 eV. Each energy is a single point on 35 k-points, at a smearing of 0.15 eV, with a search for lower electronic states, extrapolated to no smearing. In those the program solves a few k-points and interpolates to the rest, which isn't its default, and the search's trials take a coarser mesh. The other cells' meshes are about as dense. The other methods are such single points on r²SCAN's lowest structures, scaled to their own volume of Cu: PBEsol (480 eV, lengths × 0.9964) and RPBE (480 eV, lengths × 1.0269). Neighbours are an element's atoms up to 1.25 times as far as its nearest. A segregation energy is a form's energy less that of the guest's lowest form in the perfect crystal, so a negative one means that the interface binds it. Whether the guest would dissolve or precipitate isn't tested.", "known_errors": "In our tests on 6 cases at interfaces, twice the area moved the lowest segregation energy by 0.04 eV on average (8% of the mean size, and at most 0.11 eV), and the change in the work of separation by 0.07 eV on average (8% of the mean size, and at most 0.18 eV). Harder searches on other potentials found a form over 0.05 eV lower, in the bulk or at the interface, in none of 20 random cases, and on the faces in 4 of 20. None of those tests had a compound wire or SiO2. ", "lab_check": "Too few measurements could be compared to pass or fail our segregation energies at interfaces. Against the only one, a loosely measured enthalpy at Al's interface with Al₂O₃, r²SCAN bound the guest too weakly, by 57% of the measured size.", "clean_interface": {"method": "r²SCAN", "surface_cells_of_wire_and_partner": [4, 3], "angle_between_their_shortest_lattice_vectors_deg": 30.0, "wire_strain_percent": 0, "partner_principal_strains_percent": [-2.4, -2.4], "wire_thickness_A": 14.7, "partner_thickness_A": 9.6, "wire_atoms_in_a_full_layer": 12, "wire_atoms_added_at_the_interface": 0, "wires_outer_layers": [{"atoms": 12, "spacing_from_the_partners_first_layer_A": 2.27}], "pairs_across_the_interface": {"Cu-N": {"shortest_A": 3.52}, "Cu-Ti": {"shortest_A": 2.5, "within_3.5_A": {"pairs_per_nm2": 54.2, "mean_A": 2.87}}}, "work_of_separation_J_m2": 3.65, "work_of_parting_one_layer_within_the_wire_J_m2": 3.0, "found_by": "learned potentials' searches over translations and the number of the wire's atoms, with the lowest forms relaxed in r²SCAN. The orientation and termination were chosen, and the interface was kept sharp."}, "in_the_perfect_crystal": [{"form": "interstitial", "r²SCAN": {"nearest_site_of_the_clean_cell_A": 1.79, "guest_to_neighbours_A": {"Cu": [1.91, 1.91, 1.91, 1.91, 1.91, 1.91]}, "guest_Voronoi_volume_A3": 7.0, "largest_move_of_the_host_A": 0.13, "guest_Bader_charge_e": -1.26}}, {"form": "off its site, with one Cu site left empty 1.6 Å away", "r²SCAN": {"site_without_the_guest": {"neighbours": "12 Cu at a mean 2.53 Å", "Voronoi_volume_A3": 11.4}, "guest_off_that_site_A": 1.63, "guest_to_neighbours_A": {"Cu": [1.88, 1.89, 1.89, 1.89, 1.98]}, "guest_Voronoi_volume_A3": 9.6, "largest_move_of_the_host_A": 0.1, "guest_Bader_charge_e": -1.16, "above_the_lowest_eV": 0.8}}], "at_the_interface": [{"form": "interstitial, on the plane", "such_places_per_nm2": 4.52, "r²SCAN": {"nearest_site_of_the_clean_cell_A": 1.83, "guest_to_neighbours_A": {"Cu": [1.98, 1.98, 1.98], "Ti": [2.03, 2.03, 2.03]}, "guest_Voronoi_volume_A3": 8.3, "largest_move_of_the_host_A": 0.15, "guest_Bader_charge_e": -1.55, "segregation_energy_eV": -3.12}}, {"form": "interstitial, on the plane", "such_places_per_nm2": 4.52, "r²SCAN": {"nearest_site_of_the_clean_cell_A": 1.83, "guest_to_neighbours_A": {"Cu": [1.98, 1.98, 1.98], "Ti": [2.02, 2.02, 2.02]}, "guest_Voronoi_volume_A3": 8.2, "largest_move_of_the_host_A": 0.15, "guest_Bader_charge_e": -1.55, "segregation_energy_eV": -3.08}}, {"form": "off its site, on the plane, with one Cu site (the roomiest) left empty 1.8 Å away", "such_places_per_nm2": 13.55, "r²SCAN": {"site_without_the_guest": {"neighbours": "9 Cu at a mean 2.54 Å and 2 Ti at a mean 2.81 Å", "Voronoi_volume_A3": 12.5}, "guest_off_that_site_A": 1.83, "guest_to_neighbours_A": {"Cu": [1.92, 2.0], "Ti": [1.94, 2.02, 2.04]}, "guest_Voronoi_volume_A3": 10.3, "largest_move_of_the_host_A": 0.23, "guest_Bader_charge_e": -1.52, "segregation_energy_eV": -2.44}}, {"form": "in place of Cu, on the plane", "such_places_per_nm2": 4.52, "r²SCAN": {"site_without_the_guest": {"neighbours": "9 Cu at a mean 2.55 Å and 3 Ti at a mean 2.75 Å", "Voronoi_volume_A3": 12.3}, "guest_off_that_site_A": 1.0, "guest_to_neighbours_A": {"Cu": [1.98, 1.98, 1.98], "Ti": [2.03, 2.03, 2.03]}, "guest_Voronoi_volume_A3": 8.1, "largest_move_of_the_host_A": 0.82, "guest_Bader_charge_e": -1.53, "segregation_energy_eV": -1.6}}], "lowest_form": {"segregation_energy_eV": {"r²SCAN": -3.12, "PBEsol": -3.01, "RPBE": -2.9}, "agreement": "The methods agree on the sign. In r²SCAN, PBEsol and RPBE the interface binds the guest. They span 0.22 eV, or 7% of the largest."}, "cohesion": {"method": "The cell is parted between its two materials by 13 Å of vacuum, with a dipole correction, and relaxed. The change in the work of separation is the guest's energy on the faces less that in its lowest form at the interface (Rice and Wang's measure), so a positive one strengthens it and a negative one embrittles it. This is ideal brittle parting, with no plasticity, and it matters only as far as the guest gathers there. r²SCAN relaxed 6 of the potential's forms on the faces. The two materials stay joined at the cell's second interface.", "lab_check": "This sort missed its lab check, of the sign of a guest's effect on adhesion. With the guest in the lowest form that counted on either face, r²SCAN (in some cases r²SCAN+rVV10) had the right sign in 12 of 13 cases where it lowers a measured adhesion, and in 6 of 11 where it raises one (3 of 11 before we found values on oxides' faces unsound, and stopped counting them). With the guest kept on the wire's face those were 9 of 13 and 9 of 11. Most of the measurements are loose, and a bare face can be far more reactive than a real one.", "doubts": ["Some of these results are doubtful; see the notes after them."], "with_the_guest_on_the_face_of_the_wire": {"form": "added, 1.1 Å beyond the outermost plane of the face of Cu", "r²SCAN": {"guest_to_neighbours_A": {"Cu": [1.82, 1.82, 1.82]}, "largest_move_of_the_host_A": 0.15, "guest_Bader_charge_e": -0.98, "change_in_work_function_eV": 0.27, "segregation_energy_eV": -0.67}, "change_in_work_of_separation_eV_per_guest": {"r²SCAN": 2.45, "PBEsol": 2.31, "RPBE": 2.21}, "at_this_coverage": {"r²SCAN": {"J_m2": 0.59, "percent_of_the_clean_work": 16.2}}, "agreement": "The methods agree on the sign. In r²SCAN, PBEsol and RPBE it raises the work of this parting, which isn't the easiest. They span 0.24 eV, or 10% of the largest."}, "with_the_guest_on_the_face_of_the_other_material": {"form": "added, 1.1 Å beyond the outermost plane of the face of TiN", "r²SCAN": {"guest_to_neighbours_A": {"Ti": [1.93, 1.93, 1.93]}, "largest_move_of_the_host_A": 0.11, "guest_Bader_charge_e": -1.52, "change_in_work_function_eV": 0.15, "segregation_energy_eV": -4.52}, "change_in_work_of_separation_eV_per_guest": {"r²SCAN": -1.4, "PBEsol": -1.47, "RPBE": -1.57}, "at_this_coverage": {"r²SCAN": {"J_m2": -0.34, "percent_of_the_clean_work": -9.3}}, "agreement": "The methods agree on the sign. In r²SCAN, PBEsol and RPBE it lowers the work of separation of the interface. They span 0.17 eV, or 11% of the largest."}, "notes_on_the_results": {"doubts": ["In r²SCAN, PBEsol and RPBE, on the faces, the cell without the guest is magnetic, and the guest can change its moments.", "The clean Cu parts more easily within itself, so this isn't where the joint would break, and its own atoms may also gain by staying on the other face."]}}, "structure": {"about": "The lowest form at the interface, relaxed in r²SCAN, in Å, from the guest outwards. The interface is normal to z.", "cell": [[7.585, 4.379, 0.0], [-7.585, 4.379, 0.0], [0.0, 0.0, 24.258]], "atoms": "N 0.00 0.00 0.00; Cu -1.42 0.66 -1.21; Cu 0.14 -1.56 -1.20; Cu 1.29 0.90 -1.20; Ti -0.80 1.45 1.17; Ti 1.65 -0.04 1.18; Ti -0.86 -1.42 1.17; N 0.85 1.45 2.36; N 0.83 -1.47 2.36; N -1.69 0.01 2.36; Cu -2.56 -1.49 -1.04; Cu 0.00 2.96 -1.04; Cu 2.57 -1.47 -1.04; Cu -1.25 -0.76 -3.21; Cu -0.03 1.47 -3.21; Cu 1.29 -0.71 -3.21; Ti 0.00 0.00 3.58; Ti 1.67 2.94 1.21; Ti 1.71 -2.92 1.21; Ti -3.39 -0.03 1.21; Cu -2.41 2.93 -1.12; Cu -1.33 -3.55 -1.12; Cu 3.75 0.62 -1.12; Cu -3.86 0.82 -1.11; N 3.38 0.01 2.34; N -1.70 2.92 2.34; N -1.69 -2.94 2.34; Cu -2.55 1.47 -3.21; Cu 0.01 -2.94 -3.21; Cu 2.55 1.47 -3.21; Ti 4.18 -1.46 1.19; Ti 2.53 1.46 3.57; Ti -0.01 -2.92 3.57; Ti -2.53 1.47 3.57; Ti -0.01 2.92 3.58; Ti 2.53 -1.46 3.58; Ti -2.53 -1.47 3.58; Ti 4.23 1.49 1.19; Cu -3.76 -0.70 -3.18; Cu 1.28 3.61 -3.18; Cu 2.49 -2.91 -3.18; Cu 3.80 -0.75 -3.20; N -4.21 1.46 2.36; N -4.22 -1.47 2.36; N 1.68 0.00 4.84; N -0.85 1.46 4.84; N -0.85 -1.46 4.84; Cu -4.94 -1.44 -1.10; Cu 0.00 0.00 -5.27; Cu -2.52 0.00 -5.27; Cu 1.27 2.18 -5.26; Cu 1.26 -2.19 -5.27; Cu -1.27 2.19 -5.26; Cu -1.26 -2.20 -5.26; Cu 2.54 0.01 -5.26; N 1.68 2.92 4.84; N 1.68 -2.92 4.84; N -3.37 0.00 4.84; Cu 5.04 1.47 -3.20; Ti 5.05 0.00 3.57; Ti -5.06 0.00 3.58; Ti 0.83 -1.46 6.11; Ti 0.84 1.46 6.11; Ti -1.69 0.00 6.11; Cu -6.36 0.62 -1.11; N 4.21 1.46 4.84; N 4.21 -1.46 4.84; Cu -3.79 -2.18 -5.25; Cu 0.01 4.37 -5.25; Cu 3.78 -2.19 -5.25; Ti 6.75 -0.04 1.19; Ti 3.37 0.00 6.11; Ti -1.69 -2.92 6.11; Ti -1.70 2.92 6.11; Cu 6.34 -0.71 -3.20; N -6.75 0.01 2.36; Cu -5.05 0.00 -5.23; Cu 5.06 0.00 -5.25; N 0.00 0.00 7.35; Cu 0.00 -1.46 -7.32; Cu 1.27 0.73 -7.32; Cu -1.26 0.73 -7.32; Ti -4.22 1.46 6.11; Ti -4.22 -1.46 6.11; N 2.52 -1.46 7.30; N 0.00 2.92 7.30; N -2.53 -1.46 7.30; Cu -2.53 -1.46 -7.32; Cu 2.53 -1.46 -7.32; Cu 0.00 2.92 -7.32; N 2.52 1.46 7.35; N 0.00 -2.92 7.35; N -2.53 1.46 7.35; Cu -3.80 0.73 -7.31; Cu 3.80 0.73 -7.31; N 6.74 0.00 4.84; Ti 1.70 -0.03 8.49; Ti -0.88 -1.46 8.49; Ti -0.83 1.49 8.49; N 5.05 0.00 7.35; N -5.06 0.00 7.35; Cu 5.05 -1.46 -7.31; Cu -5.06 -1.46 -7.31; Ti -6.74 0.00 6.11; Ti 1.70 -2.89 8.49; Ti 1.65 2.92 8.49; Ti -3.36 -0.03 8.49; Cu 1.26 -0.74 -9.37; Cu -1.27 -0.73 -9.37; Cu 0.00 1.46 -9.37; Ti 4.18 -1.46 8.49; Ti 4.22 1.49 8.49; Cu -6.32 0.73 -7.31; Cu 6.32 0.73 -7.31; Cu 2.53 1.46 -9.38; Cu 0.00 -2.92 -9.37; Cu -2.53 1.46 -9.37; Cu 3.79 -0.72 -9.37; Cu -1.27 3.64 -9.37; Cu -2.52 -2.92 -9.37; Cu -3.80 -0.73 -9.37; Cu -5.05 1.46 -9.37; Ti 6.75 -0.03 8.49; Cu 1.19 0.85 10.77; Cu 0.13 -1.46 10.77; Cu -1.33 0.61 10.77; Cu 2.52 -1.46 10.70; Cu 0.00 2.92 10.70; Cu -2.53 -1.46 10.70; Cu -6.33 -0.73 -9.37; Cu 3.72 0.61 10.77; Cu -1.34 -3.53 10.77; Cu -2.40 2.92 10.77; Cu 0.00 0.00 -11.42; Cu -3.87 0.85 10.77; Cu 2.50 -0.01 -11.43; Cu -1.26 -2.16 -11.43; Cu -1.25 2.17 -11.43; Cu 1.27 2.22 -11.43; Cu 1.28 -2.21 -11.43; Cu -2.56 -0.01 -11.43; Cu -4.93 -1.46 10.77; Cu 3.80 -2.16 -11.43; Cu 3.81 2.17 -11.43; Cu -5.06 0.00 -11.42; Cu 5.05 0.00 -11.43; Cu -6.39 0.61 10.77; Cu 7.55 -0.01 -11.43"}, "run_times": ["relaxations with the learned potential PET-MAD, which propose the guest's sites, 3 runs (108 to 147 atoms): 177 to 416 s each on 16 vCPUs (AMD EPYC).", "r²SCAN relaxation, 12 runs (108 to 148 atoms): 95 to 984 s each on 8 vCPUs (AMD EPYC).", "r²SCAN single point, with a search for lower electronic states, in the DFT code, 9 runs (108 to 148 atoms): 36 to 233 s each on one H200.", "r²SCAN single point, with a search for lower electronic states, in the DFT code, 2 runs (108 to 109 atoms): 411 to 414 s each on 16 vCPUs (AMD EPYC).", "PBEsol stresses of the perfect crystal, for its lattice, in the DFT code (1 atoms): 4 s on 16 vCPUs (AMD EPYC).", "PBEsol single point, with a search for lower electronic states, in the DFT code, 7 runs (108 to 148 atoms): 22 to 88 s each on one H200.", "RPBE stresses of the perfect crystal, for its lattice, in the DFT code (1 atoms): 5 s on 16 vCPUs (AMD EPYC).", "RPBE single point, with a search for lower electronic states, in the DFT code, 6 runs (109 to 148 atoms): 28 to 89 s each on one H200.", "RPBE single point, with a search for lower electronic states, in the DFT code (108 atoms): 30 s on one H100.", "r²SCAN relaxation (147 atoms): 54 s on one H100.", "r²SCAN relaxation (148 atoms): 1,756 s on 16 vCPUs (AMD EPYC).", "r²SCAN relaxation, in which at least one calculation stopped for want of memory, 2 runs: 1,274 to 2,467 s each on 16 vCPUs (AMD EPYC, Intel Xeon).", "r²SCAN relaxation, 6 runs (147 to 148 atoms): 27 to 40 s each on one H200."]}